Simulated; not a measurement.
{"material": "amorphous Ta₅₁Si₂₉La₁₅Hf₅ oxide", "family": "amorphous high-κ oxides", "design": {"base": "Ta", "second": "Si", "second_percent": 29, "third": "Hf", "third_percent": 5, "fourth": "La", "fourth_percent": 15, "nitrogen": 0}, "nominal_atomic_percent": {"Hf": 1.57, "La": 4.72, "O": 68.55, "Si": 9.12, "Ta": 16.04}, "method": "One cell of this glass, which learned potentials quenched from the melt and DFT then relaxed. One cell's values scatter about the glass's. Springs kept the hot anions from pairing. So fast a quench leaves more disorder than a real glass has, and the composition may really crystallise or unmix. VASP then calculated the cells in r²SCAN+rVV10 at one k-point, without spin. A cell counts as relaxed if no force is over 0.15 eV/Å. A learned potential proposes how the ions follow a strain or a field, and directions in which it slides are pinned. That can leave one cell's modulus a fifth too high. The moduli are Voigt's averages, an upper bound. Neighbours are counted within 1.32 times the cation's usual distance to its three nearest anions, and their means are over the cations. The mean bond length averages each kind of bond's median. The formation energy is from the elements' crystals and molecules, whose runs had their own cutoff and k-meshes, with no correction. The electrons' responses are plain r²SCAN's. The spectrum is of independent electrons on a finer mesh, with the empty bands raised by HSE06's shift. Tauc's line is fitted where α is 30,000 to 200,000 per cm, and no gap is given where it ends well below the cells' lowest transitions. The index is at 633 nm, from ε∞ in a finite field, with that spectrum's dispersion.", "check_against_measurements": {"summary": "Against measurements on dense films and bulk glasses of oxides and oxynitrides, this method's mean error, and its root-mean-square error in a change, were: density 1% low and 5% (45 cases); Young's modulus 18% low and 21% (29 cases); index 1% high and 3% (34 cases); dielectric constant κ 3% low and 37% (76 cases); Tauc gap 13% low and 23% (31 cases, and 1 with no value). Over amorphous materials of all sorts, they were 1% high and 2% for 50 bond lengths, and 1% high and 13% for 53 coordination numbers. No formation energy or thermal conductivity was compared.", "properties": {"density": {"bar": "met", "least_change_taken_as_resolved": "12%"}, "Young's modulus": {"bar": "missed, with an error in a change of 21% (23% among films), against a bar of 11% and 64% for predicting no change", "least_change_taken_as_resolved": "26%"}, "refractive index": {"bar": "missed, with an error in a change of 4.1% among films, against a bar of 3.5% and 19% for predicting no change", "least_change_taken_as_resolved": "7%"}, "dielectric constant κ": {"bar": "missed, with an error in a change of 37% (45% among films), against a bar of 15% and 90% for predicting no change", "least_change_taken_as_resolved": "57%"}, "Tauc gap": {"bar": "missed, with an error in a change of 23%, against a bar of 9% and 39% for predicting no change", "least_change_taken_as_resolved": "26%"}, "mean bond length": {"bar": "missed, with an error in a change of 2.7% among films, against a bar of 2% and 22% for predicting no change", "least_change_taken_as_resolved": "4%"}, "mean coordination number": {"bar": "missed, with an error in a change of 13% (15% among films), against a bar of 10% and 69% for predicting no change", "least_change_taken_as_resolved": "17%"}}}, "atoms_in_the_cell": {"Hf": 1, "La": 6, "O": 69, "Si": 9, "Ta": 16}, "density_g_per_cm3": 6.419, "youngs_modulus_gpa": 94.251, "mean_coordination": 5.625, "mean_bond_length_angstrom": 2.045, "formation_energy_ev_per_atom": -3.175, "static_dielectric_constant": 17.553, "refractive_index": 1.972, "tauc_gap_ev": 4.784, "bulk_modulus_gpa": 69.281, "shear_modulus_gpa": 37.012, "electronic_dielectric_constant": 3.759, "hse06_gap_between_levels_at_gamma_ev": 4.565, "failures": [], "structure_from_the_learned_potential": {"cubic_cell_side_angstrom": 11.149, "positions_angstrom": {"Hf": [[6.226, 5.972, 0.978]], "La": [[1.182, 3.391, 8.021], [9.468, 2.735, 10.452], [5.834, 10.202, 11.037], [8.694, 1.015, 3.241], [10.508, 7.77, 6.931], [4.167, 0.655, 3.576]], "O": [[1.06, 9.764, 2.153], [4.097, 1.922, 1.679], [7.162, 5.944, 10.379], [3.0, 4.493, 1.509], [8.186, 10.601, 9.603], [8.34, 3.379, 2.645], [9.749, 8.636, 2.629], [8.876, 8.572, 5.731], [0.279, 3.222, 5.363], [4.741, 10.186, 1.999], [11.002, 6.241, 2.021], [6.132, 4.114, 1.541], [5.971, 0.063, 8.515], [8.079, 6.34, 2.141], [6.393, 1.672, 3.623], [5.158, 4.935, 6.177], [2.073, 8.137, 9.602], [5.232, 8.402, 9.182], [4.454, 6.254, 2.71], [10.254, 9.984, 0.261], [3.456, 3.601, 10.333], [2.244, 1.518, 9.336], [11.049, 4.453, 9.748], [1.897, 10.384, 4.886], [1.523, 10.347, 10.73], [3.357, 8.598, 0.643], [2.72, 4.182, 6.718], [3.283, 10.225, 8.269], [4.53, 5.978, 11.036], [4.082, 9.105, 4.116], [11.053, 3.638, 2.824], [8.387, 8.116, 8.489], [4.463, 3.772, 3.656], [7.955, 8.416, 11.132], [9.699, 4.748, 0.612], [9.763, 5.372, 4.415], [0.862, 7.819, 0.652], [7.663, 10.438, 1.648], [1.876, 5.694, 10.705], [3.618, 6.328, 7.921], [9.924, 2.75, 7.44], [6.646, 7.135, 5.371], [10.903, 1.059, 9.457], [7.534, 1.969, 9.592], [7.228, 9.019, 3.762], [8.684, 2.595, 5.293], [6.9, 4.795, 4.51], [10.853, 5.358, 7.04], [10.103, 0.532, 5.615], [6.405, 6.323, 7.673], [4.325, 0.568, 10.572], [1.514, 1.461, 0.867], [4.444, 0.611, 5.952], [8.084, 5.058, 6.613], [4.124, 8.728, 6.484], [11.059, 0.493, 3.247], [8.131, 0.763, 7.252], [2.396, 7.723, 3.05], [9.834, 1.254, 1.144], [10.272, 7.224, 10.017], [10.84, 9.621, 8.653], [5.992, 7.974, 1.566], [1.926, 2.018, 4.036], [2.103, 4.731, 3.834], [6.479, 9.702, 6.209], [1.771, 8.227, 6.933], [0.579, 7.979, 4.626], [1.146, 0.801, 6.993], [3.184, 6.51, 5.385]], "Si": [[1.064, 3.488, 3.939], [7.483, 0.644, 8.722], [3.266, 5.009, 11.138], [7.329, 8.597, 5.342], [3.502, 4.913, 2.987], [1.921, 8.796, 11.072], [9.229, 1.62, 6.475], [3.679, 5.42, 6.543], [6.63, 5.641, 6.022]], "Ta": [[11.133, 5.906, 10.999], [0.833, 0.708, 5.022], [3.312, 8.171, 8.212], [2.565, 8.258, 5.087], [3.252, 1.881, 0.06], [4.209, 8.37, 2.366], [9.464, 9.16, 9.955], [0.233, 0.15, 1.266], [4.926, 10.461, 7.07], [6.333, 3.527, 3.316], [7.951, 8.653, 2.034], [9.459, 4.928, 2.553], [1.168, 0.09, 8.826], [6.836, 7.272, 9.099], [9.7, 4.342, 6.013], [0.426, 8.012, 2.676]]}}, "structure_relaxed_by_dft": {"cubic_cell_side_angstrom": 11.084, "positions_angstrom": {"Hf": [[6.201, 5.919, 1.018]], "La": [[1.254, 3.358, 7.996], [9.397, 2.738, 10.323], [5.792, 10.164, 11.007], [8.648, 0.959, 3.192], [10.416, 7.697, 6.88], [4.152, 0.731, 3.549]], "O": [[1.071, 9.71, 2.12], [4.272, 1.903, 1.567], [7.164, 5.857, 10.367], [3.081, 4.376, 1.448], [8.133, 10.585, 9.542], [8.304, 3.34, 2.655], [9.692, 8.577, 2.652], [8.787, 8.604, 5.718], [0.261, 3.159, 5.282], [4.702, 10.148, 2.021], [10.959, 6.183, 2.003], [6.118, 4.07, 1.579], [5.875, 0.076, 8.479], [8.053, 6.334, 2.124], [6.378, 1.63, 3.667], [5.169, 4.862, 6.2], [2.03, 8.095, 9.563], [5.157, 8.352, 9.156], [4.453, 6.192, 2.677], [10.166, 9.9, 0.28], [3.445, 3.609, 10.155], [2.243, 1.521, 9.265], [11.033, 4.431, 9.687], [1.851, 10.283, 4.887], [1.484, 10.306, 10.69], [3.343, 8.563, 0.652], [2.717, 4.067, 6.553], [3.137, 10.161, 8.207], [4.547, 5.963, 10.931], [4.077, 9.037, 4.142], [10.999, 3.593, 2.748], [8.302, 8.079, 8.434], [4.45, 3.699, 3.659], [7.844, 8.368, 11.02], [9.621, 4.734, 0.581], [9.743, 5.344, 4.379], [0.829, 7.778, 0.658], [7.635, 10.389, 1.629], [1.889, 5.696, 10.699], [3.529, 6.202, 7.887], [9.867, 2.728, 7.416], [6.538, 7.156, 5.414], [10.865, 1.051, 9.476], [7.413, 2.005, 9.52], [7.155, 8.963, 3.722], [8.594, 2.631, 5.281], [6.866, 4.841, 4.502], [10.868, 5.309, 6.998], [10.015, 0.543, 5.551], [6.367, 6.266, 7.698], [4.192, 0.462, 10.47], [1.6, 1.473, 0.922], [4.302, 0.667, 5.939], [8.106, 5.141, 6.586], [4.085, 8.661, 6.497], [11.01, 0.482, 3.2], [8.035, 0.769, 7.196], [2.395, 7.67, 3.041], [9.793, 1.278, 1.111], [10.21, 7.211, 9.928], [10.771, 9.594, 8.57], [5.955, 7.936, 1.549], [1.94, 1.992, 3.971], [2.091, 4.704, 3.744], [6.37, 9.748, 6.125], [1.753, 8.097, 6.917], [0.571, 7.889, 4.621], [1.115, 0.822, 6.949], [3.208, 6.441, 5.337]], "Si": [[1.073, 3.45, 3.875], [7.382, 0.668, 8.665], [3.288, 4.981, 11.028], [7.238, 8.606, 5.325], [3.518, 4.839, 2.943], [1.904, 8.758, 11.033], [9.145, 1.62, 6.434], [3.665, 5.328, 6.481], [6.604, 5.649, 6.036]], "Ta": [[11.071, 5.892, 10.934], [0.816, 0.712, 4.98], [3.296, 8.055, 8.204], [2.541, 8.19, 5.085], [3.277, 1.893, 0.026], [4.19, 8.328, 2.382], [9.393, 9.124, 9.868], [0.254, 0.168, 1.208], [4.812, 10.443, 7.038], [6.352, 3.496, 3.36], [7.906, 8.578, 2.016], [9.441, 4.881, 2.529], [1.185, 0.062, 8.756], [6.785, 7.219, 9.135], [9.678, 4.315, 5.987], [0.431, 7.969, 2.667]]}}, "run_times": ["melt and quench on the learned potential PET-MAD-S 1.6 (with VASP's single points, to correct its pressure), 6 runs (98 to 102 atoms): 4,115 to 10,899 s each on 4 vCPUs (AMD EPYC, Intel Xeon).", "r²SCAN+rVV10 relaxation in VASP, 6 runs (98 to 102 atoms): 967 to 5,225 s each on 16 vCPUs (AMD EPYC).", "r²SCAN response to a field in VASP, 4 runs (99 to 102 atoms): 1,750 to 3,023 s each on 16 vCPUs (AMD EPYC, Intel Xeon).", "r²SCAN response to a field in VASP (again, by damped steps, as the Born charges had missed their sum rule), 3 runs (99 to 101 atoms): 2,277 to 6,502 s each on 16 vCPUs (AMD EPYC, Intel Xeon).", "r²SCAN+rVV10 force constants in VASP, 4 runs (99 to 102 atoms): 816 to 1,324 s each on 16 vCPUs (AMD EPYC, Intel Xeon).", "r²SCAN+rVV10 elastic constants in VASP, 6 runs (98 to 102 atoms): 1,120 to 1,623 s each on 16 vCPUs (AMD EPYC, Intel Xeon).", "HSE06 levels in VASP, 4 runs (99 to 102 atoms): 358 to 509 s each on 16 vCPUs (AMD EPYC).", "r²SCAN optical spectrum in VASP, 4 runs (99 to 102 atoms): 691 to 985 s each on 16 vCPUs (AMD EPYC)."]}